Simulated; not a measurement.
{"formula": "Ni4RhPt4", "space_group": "I4/mmm", "property": "plasma frequency and Fermi velocity", "method": {"name": "r²SCAN", "program": "The DFT code and BoltzTraP2 26.3.1", "known_error": "In our tests on 28 metals, its plasma frequencies missed the measured ones by 13% in the median and were mostly too high, most of all in the magnets Fe and FeSn, at 1.7 and 2.6 times the measured."}, "notes": ["BoltzTraP2 interpolated the bands from 1170 irreducible k-points. The sums over the Fermi surface are at 300 K, without spin–orbit coupling. The plasma frequency is Drude's, unscreened. All electrons are taken to have one mean free path λ, which isn't calculated. Correlations that make electrons heavier are left out.", "These are the figures of the magnetic order that is given, and can change much with that order.", "The remaining notes are on the crystal's structure and ground state.", "The magnetic orders were compared without spin–orbit coupling, which is strong on Rh, and can change which is lowest.", "r²SCAN can give a metal moments that are too large, or that the real one lacks, and can choose the wrong order."], "structure": {"cell": {"a": 8.03, "c": 3.708}, "sites": [["Ni", "8h", 0.3361, 0.3361, 0], ["Rh", "2a", 0, 0, 0], ["Pt", "8i", 0.324, 0, 0]], "relaxed_in": "r²SCAN", "starting_structure": "a calculated one from the Alexandria database"}, "values": {"plasma_frequency_eV": 5.63, "rms_fermi_velocity_1e5_m_per_s": 4.14, "resistivity_times_mean_free_path_1e-16_ohm_m2": 8.12, "lowest_plasma_frequency_eV": 5.61, "highest_plasma_frequency_eV": 5.65, "resistivity_times_mean_free_path_along_best_axis_1e-16_ohm_m2": 7.88, "resistivity_times_mean_free_path_along_worst_axis_1e-16_ohm_m2": 8.25, "spin_polarisation_of_current_percent": 35}, "ground_state": {"method": "r²SCAN", "program": "dft", "energy_above_hull_meV_per_atom": 42, "magnetic_order": "ferromagnetic"}, "notes_on_the_results": {"notes": ["The plasma frequency is 5.61 eV in the ab plane and 5.65 along c, with a root mean square of 5.63.", "The resistivity times λ is 8.25 × 10⁻¹⁶ Ω m² in the ab plane and 7.88 along c, with a harmonic mean of 8.12.", "The mean plasma frequency is 4.61 eV for the majority spin and 3.22 eV for the minority spin, which add in squares. In these sums the two spins have 0.17 and 0.77 states per eV and atom, with root-mean-square velocities of 7.92 and 2.62 × 10⁵ m/s. With one relaxation time, the current's spin polarisation is 35%, in favour of the majority spin."]}, "run_times": {"this_property": ["r²SCAN single point with band energies, 9 runs (9 atoms, 1,080 k-points, spin-polarised): from 18 s (bands at 78 k-points) to 37 s (bands at 430 k-points) on 16 vCPUs (AMD EPYC), summing to 4.4 min.", "BoltzTraP2, band interpolation and Boltzmann transport, 4 runs (9 atoms, 20 bands): from 30 s (78 irreducible k-points) to 42 s (1,170 irreducible k-points) on 4 vCPUs (AMD EPYC), summing to 2.2 min.", "Together these used 80 vCPU-minutes."]}}